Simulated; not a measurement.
{"formula": "AgBiS2", "space_group": "R-3m", "property": "point defect", "of": {"defect": "interstitial H"}, "method": {"name": "DD-RSH-CAM supercell at one k-point, with the atoms held where r²SCAN left them after a search in PBEsol, and corrected for its size", "program": "VASP 6.6.1, with our DFT code for the band gap and the permittivities, and pydefect 0.10.1 for the correction", "known_error": "Hydrogen's levels were 0.13 eV from measured ones on average in eight semiconductors."}, "notes": ["Charges from +1 to −1 were calculated, in a supercell of 48 atoms whose images lie 10.5 Å apart. There, at one mean-value k-point, away from Γ, VASP relaxed eleven defect structures with PBEsol, and then, with r²SCAN, the best at each charge that the defect held. A relaxation stops, often at its first step in the second functional, once it is predicted to gain under 4 meV more in the first or 8 meV in the second, and that gain is counted. One that runs out of steps may have up to 50 meV left. The size correction (after Kumagai and Oba) uses a static permittivity of 34 to 116 by axis.", "Only its likeliest places were calculated, so a lower one may have been missed. Only the nearest neighbours are listed, so longer bonds may be left out.", "A shallow level's depth isn't the hybrid's own, since the model takes its mass and permittivity from the study in r²SCAN.", "The remaining notes are on the crystal's structure and ground state.", "A measured crystal that otherwise matches it is reported with a distortion to a lower symmetry, which the calculated one lacks.", "A real form can lie above another if it is made at high pressure or temperature. DFT can also misrank two forms, as r²SCAN puts rutile above anatase, and hcp Co above bcc.", "r²SCAN puts Cu's and Ag's filled d levels too high, so such a compound's gap is typically 0.6 to 1.1 eV too narrow, and can close.", "With spin–orbit coupling a gap in r²SCAN is usually too narrow, so it needn't be nearer the real one than the gap without."], "values": {"host_band_gap_eV": 1.03, "stable_charges": [1, 0], "transition_levels": [{"charges": "+1/0", "above_valence_band_eV": 1.03, "below_conduction_band_eV": 0.0, "kind": "shallow donor"}]}, "structure": {"cell": {"a": 4.027, "c": 19.014}, "sites": [["Ag", "3a", 0, 0, 0], ["Bi", "3b", 0, 0, 0.5], ["S", "6c", 0, 0, 0.2524]], "relaxed_in": "r²SCAN", "starting_structure": "a measured one from the Crystallography Open Database"}, "ground_state": {"method": "r²SCAN", "program": "our DFT code", "energy_above_hull_meV_per_atom": 10, "magnetic_order": "none"}, "notes_on_the_results": {"notes": ["VASP then ran DD-RSH-CAM on two of the defect's structures and on the perfect cell, with the atoms held. Those are the states that were stable in r²SCAN or might become so, and the hybrid hasn't tested any other charge. The valence-band top is the perfect cell's highest level, moved by r²SCAN's step from its k-point to the true top, and the gap of 1.0 eV is DD-RSH-CAM's by our DFT code. These values leave out spin–orbit coupling, which narrows the ground state's gap by 0.42 eV. DD-RSH-CAM's share of exact exchange falls from 100% at short range to 7% at long range, which is the inverse of the crystal's electronic permittivity, and is half way between at 0.4 Å.", "As the Fermi level rises through the gap, the defect's charge goes from +1 to 0. (+1/0) is shallow: no deeper state of its electron was found, and a hydrogen-like model with a calculated band mass of 0.27 free-electron masses binds it by under 0.01 eV. No negative state was found to be stable in the gap (though the crossing (+1/−1) lies only 0.04 eV inside the conduction band).", "Counting from the valence-band top, the study from r²SCAN's energies, in HSE06's gap of 1.1 eV, has (+1/−1) at 0.96 eV. That puts (+1/−1) 0.15 eV below HSE06's conduction-band bottom.", "At a charge of +1, it has 1 S at 1.41 Å.", "The remaining notes are on the crystal's structure and ground state.", "The crystal's relaxation began in space group P-3m1 with 12 atoms in the primitive cell, and ended within 0.03 Å of the higher symmetry of space group R-3m.", "The crystal lies 10 meV per atom above another structure of this formula, one from our own calculations in space group P3_121."]}, "run_times": {"this_property": ["Our DFT code, r²SCAN DFPT permittivity and Born charges with their ground state (4 atoms, 196 k-points, 784-point k-mesh for the density and further k-points of its own for the field's response): 74 s on 4 vCPUs (AMD EPYC).", "Our DFT code, RPA@r²SCAN dielectric matrix at one q-point with its ground state (4 atoms, 4 k-points, 799 empty bands, 150 eV screening cutoff): 7 s on 4 vCPUs (AMD EPYC).", "Our DFT code, DD-RSH-CAM single point, 2 runs (4 atoms, 196 k-points): 22 s each on 16 vCPUs (AMD EPYC).", "Our DFT code, DD-RSH-CAM's screened stand-in single point with band energies (4 atoms, 196 k-points, bands at 6 k-points): 49 s on 16 vCPUs (AMD EPYC).", "Our DFT code, r²SCAN single point (4 atoms, 108 k-points): 5 s on 4 vCPUs (AMD EPYC).", "Our DFT code, HSE06 single point with band energies (4 atoms, 196 k-points, bands at 6 k-points): 70 s on 16 vCPUs (AMD EPYC).", "Our DFT code, HSE06 single point (4 atoms, 196 k-points): 15 s on 16 vCPUs (AMD EPYC).", "Our DFT code, r²SCAN single point with band energies (4 atoms, 196 k-points, bands at 4 k-points): 6 s on 4 vCPUs (AMD EPYC).", "Our DFT code, r²SCAN DFPT Γ-point phonons, permittivity and Born charges with their ground state (4 atoms, 196 k-points, 784-point k-mesh for the density and further k-points of its own for the field's response): 71 s on 4 vCPUs (AMD EPYC).", "Our DFT code, r²SCAN DFPT Γ-point phonons with their ground state (4 atoms, 864 k-points): 16 s on 16 vCPUs (AMD EPYC).", "pydefect, finite-size charge corrections, 13 runs: 2 s each on 4 vCPUs, summing to 26 s.", "Its runs, timed or not, include those on the perfect crystal, and the semilocal search for the defect's structures."]}}